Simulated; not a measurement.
{"formula": "Y2CoNi", "space_group": "Amm2", "property": "magnetic moments under pressure", "method": {"name": "r²SCAN, from cells of slightly less and more volume with the shape and atoms relaxed, at 0 K", "program": "dft", "known_error": "In our tests of r²SCAN on three strongly magnetic metals, the net moment's fall with pressure was within 12% of the measured one in two of them, but three times too small in YFe₂, and in 29 crystals whose d ln m/d ln V was 1 or more, another meta-GGA found no magnetic order in half, and typically differed by a factor of two in the rest."}, "notes": ["The remaining notes are on the crystal's structure and ground state.", "r²SCAN puts the magnetic metals Cr, Fe and Co too low in energy beside many of their compounds, so one that has been made can seem unstable, most of all where that element is among its competing phases.", "r²SCAN can give a metal moments that are too large, or that the real one lacks, and can choose the wrong order."], "values": {"log_moment_slope_with_log_volume": 1.32, "hydrostatic_bulk_modulus_GPa": 66.2}, "structure": {"cell": {"a": 3.879, "b": 3.838, "c": 11.124}, "sites": [["Y", "2a", 0, 0, 0], ["Y", "2b", 0.5, 0, 0.2811], ["Co", "2a", 0, 0, 0.6992], ["Ni", "2b", 0.5, 0, 0.573]], "relaxed_in": "r²SCAN", "starting_structure": "a calculated one from the Alexandria database"}, "ground_state": {"method": "r²SCAN", "program": "dft", "energy_above_hull_meV_per_atom": 47, "magnetic_order": "antiferromagnetic"}, "notes_on_the_results": {"notes": ["With 2% less and more volume (steps of 0.02 in ln V), and the shape and atoms relaxed, in the same magnetic order, the pressure changes by +1.38 and −1.27 GPa, which is a bulk modulus of 66.2 GPa. Each 1% of volume changes a by 0.19%, b by 0.23% and c by 0.58%.", "The integral of the spin density's size, which is 0.66 μB per atom, changes by −2.76% when squeezed and by +2.51% when stretched, so d ln m/d ln V is 1.32."]}, "run_times": {"this_property": ["r²SCAN relaxation in a fixed cell, 8 runs (16 atoms, 308 k-points, spin-polarised): from 1.7 min (2 steps) to 6.0 min (5 steps) on 16 vCPUs (Intel Xeon), summing to 27 min."]}}